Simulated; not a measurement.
{"formula": "Mn3B4", "space_group": "Immm", "property": "vacancy", "of": {"defect": "Mn vacancy", "site": ["Mn", "2a", 0, 0, 0], "charge": 0}, "method": {"name": "r²SCAN supercell, relaxed in a fixed cell", "program": "dft", "known_error": "In 25 pure metals the vacancy's energy was 0.3 eV from the measured one on average and up to 1.1 eV off; no alloy or metallic compound was checked, and of magnetic compounds only two oxides, whose O vacancies were 0.3 and 0.9 eV too high."}, "notes": ["It is in a ferromagnetic supercell of 91 atoms that repeats every 9.9 Å.", "In the compound the chemical potential of Mn is at most its element's, and wherever it is lower, the vacancy costs less by as much.", "An element's sites are numbered in the order in which the structure lists them.", "The remaining notes are on the crystal's structure and ground state.", "r²SCAN can give a metal moments that are too large, or that the real one lacks, and can choose the wrong order."], "values": {"formation_energy_with_its_atom_put_in_its_element_eV": 2.18, "the_same_with_no_atom_moved_eV": 2.29, "element_as": "antiferromagnetic δ-Mn (space group Im-3m, lower in r²SCAN than its usual form)", "change_of_net_moment_muB": -3.7}, "structure": {"cell": {"a": 2.943, "b": 3.004, "c": 12.876}, "sites": [["Mn", "2a", 0, 0, 0], ["Mn", "4j", 0.5, 0, 0.1873], ["B", "4i", 0, 0, 0.4334], ["B", "4j", 0.5, 0, 0.3585]], "relaxed_in": "r²SCAN", "starting_structure": "a measured one from the Crystallography Open Database"}, "ground_state": {"method": "r²SCAN", "program": "dft", "energy_above_hull_meV_per_atom": 20, "magnetic_order": "ferromagnetic"}, "notes_on_the_results": {"notes": ["Of the sites that DFT relaxed, the cheapest is Mn1.", "Relaxing moves the nearest atoms: 12 B by 0.02 Å inwards on average.", "A learned potential (PET-OMat) gave DFT its first guesses, and found no other low minimum by pushing the atoms around this vacancy. Also relaxed: Mn2, 0.60 eV higher (its largest move is B's 0.07 Å). That comparison is only on the relaxation's coarser k-points."]}, "run_times": {"this_property": ["The learned potential PET-OMat, relaxations of a supercell with a vacancy (90 atoms, 2 defect positions): 64 s on 16 vCPUs (AMD EPYC).", "r²SCAN relaxation in a fixed cell, 3 runs (3×3×3 k-mesh, spin-polarised): from 67 s (91 atoms, 4 steps) to 2.1 min (90 atoms, 4 steps) on 16 vCPUs (AMD EPYC), summing to 4.7 min.", "r²SCAN single point, 4 runs (spin-polarised): from 43 s (7 atoms, 2,496 k-points) to 4.7 min (90 atoms, 192 k-points) on 16 vCPUs (AMD EPYC), summing to 7.8 min.", "r²SCAN single point (7 atoms, 351 k-points, spin-polarised): 21 s on 4 vCPUs (AMD EPYC).", "Together these used 3.6 vCPU-hours.", "Its runs, timed or not, include those on the perfect crystal, but not any shared ones behind its element's energy."]}}